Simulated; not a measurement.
{"formula": "K4Sn3Se8", "space_group": "Ccce", "property": "electric field gradients and quadrupole couplings", "method": {"name": "r²SCAN+rVV10", "program": "dft", "known_error": "In our tests on 74 crystals, 83 quadrupole couplings of various elements lay typically 10% from the measured ones, and within 25% four times in five, though small ones can be far off."}, "notes": ["The gradients are for atoms at rest. Vzz is the tensor's principal value of largest size. A coupling is the size of eQVzz/h, for the isotope's tabulated quadrupole moment Q (Stone, IAEA, INDC(NDS)-0833, 2021). A site's number counts its element's sites in the structure's order.", "Spin–orbit coupling is left out, which can move the gradients at and beside Sn. In our tests it moved some heavy elements' by next to nothing, and Bi's in Bi₂Se₃ by over half.", "The remaining notes are on the crystal's structure and ground state.", "The gap in r²SCAN+rVV10 is typically 20 to 30% too narrow, by our tests."], "caution": "Some of these results are doubtful; see the notes after them.", "structure": {"origin_choice": 2, "cell": {"a": 8.174, "b": 27.846, "c": 8.147}, "sites": [["K", "8f", 0, 0.5165, 0.25], ["K", "8f", 0, 0.6435, 0.25], ["Sn", "4a", 0, 0.25, 0.25], ["Sn", "8f", 0, 0.1235, 0.25], ["Se", "16i", 0.1649, 0.1892, 0.0853], ["Se", "16i", 0.1831, 0.0763, 0.4335]], "relaxed_in": "r²SCAN+rVV10", "starting_structure": "a calculated one from the Materials Project"}, "values": {"sites": {"K1": {"Vzz_1e21_V_per_m2": 1.12, "asymmetry": 0.7, "Vzz_axis": "at 89° to its shortest bond (to Se)", "isotope": "39K", "quadrupole_coupling_size_MHz": 1.64, "highest_NQR_line_MHz": 0.882}, "K2": {"Vzz_1e21_V_per_m2": 1.49, "asymmetry": 0.02, "Vzz_axis": "along b (towards a neighbouring K)", "isotope": "39K", "quadrupole_coupling_size_MHz": 2.17, "highest_NQR_line_MHz": 1.09}, "Sn1": {"Vzz_1e21_V_per_m2": -4.98, "asymmetry": 0.04}, "Sn2": {"Vzz_1e21_V_per_m2": 13.6, "asymmetry": 0.81}, "Se1": {"Vzz_1e21_V_per_m2": -33.8, "asymmetry": 0.49}, "Se2": {"Vzz_1e21_V_per_m2": 38.1, "asymmetry": 0.01}}}, "ground_state": {"method": "r²SCAN+rVV10", "program": "dft", "energy_above_hull_meV_per_atom": 0, "magnetic_order": "none"}, "notes_on_the_results": {"notes": ["Where the asymmetry is near 1, Vzz's sign and axis say little."]}, "run_times": {"this_property": ["r²SCAN+rVV10 single point with electric field gradients (30 atoms, 48 k-points): 28 s on 16 vCPUs (AMD EPYC)."]}}